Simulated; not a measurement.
{"material": "amorphous Hf₅₁Al₄₉ oxynitride with 14% N", "nominal_atomic_percent": {"Al": 18.56, "Hf": 19.32, "N": 8.7, "O": 53.43}, "how_its_cells_were_made": "The learned potential PET-MAD-S 1.6 cooled 6 melts of about 102 atoms (starting temperature 4100 to 4400 K) at 90 to 97 K/ps, with its pressure corrected to DFT's, to 45% of their starting temperature, and then to 300 K in a few ps. VASP, in r²SCAN+rVV10 without spin, then relaxed each glass's atoms and volume at 0 K. Springs kept the hot anions from pairing. So fast a quench leaves more disorder than a real glass has, and the composition may really crystallise or unmix.", "cells": 6, "density": {"method": "The volume that VASP's r²SCAN+rVV10 gave after the learned potential's quench.", "known_error": "It was 4% from the measured density (root mean square) in 45 oxide glasses and dense films.", "g_per_cm3": 7.09}, "thermal_conductivity": {"method": "Calculated by the harmonic theory of Allen and Feldman, in r²SCAN+rVV10 without spin, by our plane-wave PAW DFT code. That relaxed each cell's atoms again at its volume, to 0.003 eV/Å, and found its force constants by perturbation theory, at 500 eV and Γ. They were interpolated to 4×4×4 wavevectors, with the long-ranged forces of the Born charges. A mode's diffusivity sums its couplings to the others by the heat flux, and we gave that sum's delta function a Gaussian's standard deviation of 1.3 to 1.4 meV, which is four spacings of the lower half of the modes. The modes have Bose–Einstein statistics, and the structure is frozen at every temperature. Anharmonicity, the long free paths of sound waves, any electrons' heat and a film's interfaces are left out.", "known_error": "It usually reads low, and it failed its check on films. For about 55 bulk oxide glasses at room temperature, it gave a median 0.8 of the measured value, and 0.65 to 1.1 for eight in ten. About a quarter of those were measured as diffusivities, which we multiplied by our own heat capacities. For 19 oxide and nitride films the median was 0.8 too, but that range was 0.5 to 1.6, and it predicted the changes between one laboratory's films no better than assuming none. In–Zn and In–Ga–Zn oxides read 0.45 to 0.75, and no oxide of Hf or Zr could be checked. Other temperatures are nearly unchecked, and the cold values can be much lower still, as Si₃N₄'s was at 100 K.", "numerical_tests": "In tests on three to fourteen oxide cells each, other k-points, a higher cutoff or HSE06 moved the value at 300 K by under 2%. Twice the atoms moved Al₂O₃'s by 2%, and SiO₂'s by −1 ± 8%. VASP's force constants, with our own sum, agreed within 3% in two cells.", "cautions": ["Some of these results are doubtful; see the notes after them."], "at_300_k_w_per_m_k": 0.89, "its_standard_error_over_the_cells": 0.02, "by_cell_at_300_k_w_per_m_k": {"1": 0.861, "2": 0.926, "3": 0.867, "4": 0.953, "5": 0.842, "6": 0.89}, "thermal_diffusivity_at_300_k_mm2_per_s": 0.352, "by_temperature_w_per_m_k": {"100 K": 0.368, "150 K": 0.547, "200 K": 0.694, "250 K": 0.806, "300 K": 0.89, "400 K": 0.998, "500 K": 1.06, "600 K": 1.1}, "notes_on_the_results": {"cautions": ["In cells 4 and 6, some interpolated modes away from Γ are imaginary, and are left out."]}}, "minimum_thermal_conductivity": {"method": "Cahill and Pohl's formula, for comparison, with the speeds of sound from Voigt's averages of VASP's r²SCAN+rVV10 elastic constants. For those a learned potential proposed how the ions follow a strain.", "known_error": "For about 75 oxides and nitrides, the value at 300 K was a median 1.0 times the measured one, and 0.7 to 1.6 for eight in ten. Such cells' Young's moduli average about a fifth under the measured ones, so the speeds are probably a tenth low.", "longitudinal_and_transverse_speeds_km_per_s": [5.72, 3.04], "at_300_k_w_per_m_k": 1.1, "at_high_temperature_w_per_m_k": 1.3}, "thermodynamics": {"method": "Our harmonic sums over the same r²SCAN+rVV10 modes of our DFT code, at constant volume.", "known_error": "They weren't checked against measurements. They leave out anharmonicity, expansion, the glass transition and the configurational entropy.", "heat_capacity_j_per_g_k": {"100 K": 0.128, "150 K": 0.203, "200 K": 0.267, "250 K": 0.318, "300 K": 0.356, "400 K": 0.408, "500 K": 0.438, "600 K": 0.456}, "vibrational_entropy_at_300_k_j_per_k_and_mole_of_atoms": 16.9, "zero_point_energy_mev_per_atom": 78.3}, "vibrations": {"method": "Our sums over the same harmonic r²SCAN+rVV10 modes and Allen–Feldman diffusivities of our DFT code, with the cells pooled. A participation ratio is 1 where all atoms share a mode's energy equally.", "known_error": "They weren't checked against measurements. In four cells of various glasses, VASP's wavenumbers agreed within about 5 cm⁻¹ (root mean square). So small a cell describes the lowest band poorly, and overstates a localised mode's participation ratio.", "columns": ["per cent of the modes", "their mean diffusivity in mm²/s", "per cent of the conductivity at 300 K", "their mean participation ratio at Γ", "per cent of the infrared intensity at Γ, by the Born charges of every cell"], "by_wavenumber_per_cm": {"0 to 50": [0.9, 1.254, 4.5, 0.12, 0.1], "50 to 100": [5.8, 0.503, 11.7, 0.17, 0.6], "100 to 150": [8.1, 0.355, 11.3, 0.2, 1.1], "150 to 200": [7.0, 0.323, 8.6, 0.3, 2.2], "200 to 250": [6.9, 0.313, 7.9, 0.38, 4.3], "250 to 300": [6.3, 0.335, 7.4, 0.39, 6.2], "300 to 350": [6.9, 0.351, 8.1, 0.4, 7.8], "350 to 400": [7.0, 0.355, 7.7, 0.39, 8.5], "400 to 450": [6.8, 0.363, 7.1, 0.39, 11.5], "450 to 500": [6.9, 0.347, 6.3, 0.37, 9.4], "500 to 550": [6.7, 0.327, 5.4, 0.37, 11.1], "550 to 600": [5.9, 0.3, 3.9, 0.33, 8.5], "600 to 650": [5.4, 0.274, 2.9, 0.31, 8.0], "650 to 700": [4.4, 0.284, 2.3, 0.3, 6.7], "700 to 750": [4.6, 0.249, 1.8, 0.26, 4.3], "750 to 800": [4.2, 0.259, 1.6, 0.23, 3.9], "800 to 850": [3.4, 0.242, 1.0, 0.18, 3.1], "850 to 900": [1.8, 0.162, 0.3, 0.08, 1.5], "900 to 950": [0.6, 0.113, 0.1, 0.04, 0.8], "950 to 1000": [0.2, 0.045, 0.0, 0.02, 0.4]}}, "dielectric_response": {"method": "Perturbation theory in r²SCAN+rVV10 by our DFT code, on a shifted 2×2×2 mesh, with the ions' part from the harmonic modes at Γ. One soft mode can dominate that part in a cell, so these are medians over every cell.", "known_error": "These weren't themselves checked against measurements. In 356 oxide cells both constants were a median 2% above those of a method in VASP, whose static constant erred by about 25% against measured oxides. That one was 1.6 to 1.8 times too high for five of nine films with much La or Zr, and only 0.4 to 0.6 of the four highest measured constants, those of Nb₂O₅, SrTa₂O₆, LaLuO₃ and a bismuth borate.", "electronic_dielectric_constant": 4.03, "static_dielectric_constant": 15.2, "mean_born_charges_e": {"Al": 2.96, "Hf": 4.7, "N": -2.76, "O": -2.28}}, "run_times": ["r²SCAN+rVV10 relaxation, perturbation theory with a field and Allen–Feldman sums in our DFT code, 6 runs (98 to 103 atoms): 513 to 742 s each on 16 vCPUs (AMD EPYC)."]}